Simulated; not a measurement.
{"formula": "ScFe2C2", "space_group": "Fddd", "property": "plasma frequency and Fermi velocity", "method": {"name": "r²SCAN", "program": "The DFT code and BoltzTraP2 26.3.1", "known_error": "In our tests on 28 metals, its plasma frequencies missed the measured ones by 13% in the median and were mostly too high, most of all in the magnets Fe and FeSn, at 1.7 and 2.6 times the measured."}, "notes": ["BoltzTraP2 interpolated the bands from 865 irreducible k-points. The sums over the Fermi surface are at 300 K, without spin–orbit coupling. The plasma frequency is Drude's, unscreened. All electrons are taken to have one mean free path λ, which isn't calculated. Correlations that make electrons heavier are left out.", "These are the figures of the magnetic order that is given, and can change much with that order.", "The remaining notes are on the crystal's structure and ground state.", "r²SCAN puts the magnetic metals Cr, Fe and Co too low in energy beside many of their compounds, so one that has been made can seem unstable, most of all where that element is among its competing phases."], "caution": "The crystal's structure or ground state is in some doubt; see the notes after the results.", "values": {"plasma_frequency_eV": 3.03, "rms_fermi_velocity_1e5_m_per_s": 2.41, "resistivity_times_mean_free_path_1e-16_ohm_m2": 14.6, "lowest_plasma_frequency_eV": 2.33, "highest_plasma_frequency_eV": 3.76, "resistivity_times_mean_free_path_along_best_axis_1e-16_ohm_m2": 9.74, "resistivity_times_mean_free_path_along_worst_axis_1e-16_ohm_m2": 20.9, "spin_polarisation_of_current_percent": 4}, "structure": {"origin_choice": 2, "cell": {"a": 6.011, "b": 8.016, "c": 8.549}, "sites": [["Sc", "8a", 0.125, 0.125, 0.125], ["Fe", "16g", 0.125, 0.125, 0.4876], ["C", "16f", 0.125, 0.428, 0.125]], "relaxed_in": "r²SCAN", "starting_structure": "a calculated one from the Alexandria database"}, "ground_state": {"method": "r²SCAN", "program": "dft", "energy_above_hull_meV_per_atom": 124, "magnetic_order": "ferromagnetic", "kind_of_order_is_decided_in_this_method": false}, "notes_on_the_results": {"notes": ["The plasma frequency is 3.76 eV along a, 2.83 along b and 2.33 along c, with a root mean square of 3.03.", "The resistivity times λ is 9.74 × 10⁻¹⁶ Ω m² along a, 18.4 along b and 20.9 along c, with a harmonic mean of 14.6.", "The mean plasma frequency is 2.19 eV for the majority spin and 2.10 eV for the minority spin, which add in squares. In these sums the two spins have 0.31 and 0.32 states per eV and atom, with root-mean-square velocities of 2.47 and 2.34 × 10⁵ m/s. With one relaxation time, the current's spin polarisation is 4%, in favour of the majority spin.", "The remaining notes are on the crystal's structure and ground state.", "The magnetic order is undecided, since the lowest states are too close to rank with confidence. DFT often gives a metal weak moments that the real one lacks, so this one's may not be real."]}, "run_times": {"this_property": ["r²SCAN single point with band energies, 5 runs (10 atoms, 768 k-points, spin-polarised): from 10 s (bands at 125 k-points) to 35 s (bands at 865 k-points) on 16 vCPUs, summing to 1.9 min.", "BoltzTraP2, band interpolation and Boltzmann transport, 3 runs (10 atoms, 10 bands): from 5 s (125 irreducible k-points) to 8 s (865 irreducible k-points) on 4 vCPUs (AMD EPYC), summing to 18 s.", "Together these used 31 vCPU-minutes."]}}